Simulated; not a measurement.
{"formula": "YPS4", "space_group": "C2/m", "property": "one free layer's structure and bands, and the energy to peel it off the crystal", "method": {"name": "r²SCAN+rVV10, with HSE06 for the gap that is marked so", "program": "dft", "known_error": "In our tests its exfoliation energies lay within the wide scatter of measurements for three crystals and 35% under the one measurement for a fourth, the gaps of 11 monolayers were on average a fifth narrower than tunnelling spectra give on a substrate (which itself narrows them), and the ionisation energies of three dichalcogenides were within 0.15 eV of the usual values on a substrate, so that with the narrow gaps their affinities came out 0.4 to 0.6 eV too large, while wide-gap BN's ionisation energy was 1.5 eV too small. Those tests were all without HSE06."}, "notes": ["The layer's values leave out spin–orbit coupling.", "The shortest contact between the crystal's layers is S–S.", "The layer was relaxed with about 14 Å of vacuum between its images, keeping its symmetry, and wasn't tested for distortions or unstable vibrations. Its cell is converged to about 0.3% by its stress, with any steps made between relaxations in fixed cells.", "The space group and the ground state are the bulk crystal's, as are the sizes of the errors in the later notes, though their warnings about the method hold for the layer too.", "The remaining notes are on the crystal's structure and ground state.", "The gap in r²SCAN+rVV10 is typically 20 to 30% too narrow, by our tests."], "caution": "Some of these results are doubtful; see the notes after them.", "structure": {"free_layer": {"layer_group_in_its_standard_setting": "c2/m11", "cell": {"a": 6.951, "b": 6.951, "gamma": 105.68}, "columns": ["element", "x", "y", "height_Å"], "atoms": [["Y", 0.2466, 0.2466, 0.0], ["Y", 0.7534, 0.7534, 0.0], ["P", 0.7954, 0.2046, -1.262], ["P", 0.2046, 0.7954, 1.262], ["S", 0.0567, 0.3434, -2.142], ["S", 0.6566, 0.9433, -2.142], ["S", 0.6061, 0.3939, -1.377], ["S", 0.1521, 0.8479, -0.73], ["S", 0.8479, 0.1521, 0.73], ["S", 0.3939, 0.6061, 1.377], ["S", 0.3434, 0.0567, 2.142], ["S", 0.9433, 0.6566, 2.142]], "relaxed_in": "r²SCAN+rVV10"}, "bulk_crystal": {"cell": {"a": 11.349, "b": 8.407, "c": 6.253, "beta": 93.81}, "sites": [["Y", "4g", 0, 0.2449, 0], ["P", "4i", 0.1985, 0, 0.8123], ["S", "4i", 0.1537, 0, 0.1283], ["S", "4i", 0.3833, 0, 0.7935], ["S", "8j", 0.1357, 0.2001, 0.6688]], "relaxed_in": "r²SCAN+rVV10", "starting_structure": "a calculated one from the Open Quantum Materials Database"}}, "values": {"exfoliation_energy_meV_per_Å2": 13.6, "exfoliation_energy_meV_per_atom": 54, "layer_band_gap_eV": 2.16, "layer_gap_is_direct": true, "layer_valence_top_at": "Γ", "layer_conduction_bottom_at": "Γ", "layer_band_gap_hse06_eV": 2.85, "layer_ionisation_energy_eV": 6.76, "layer_electron_affinity_eV": 4.6, "layer_magnetic_order": "none", "layer_thickness_between_outermost_nuclei_Å": 4.28, "layer_strain_when_freed_percent": {"least": -2.4, "greatest": -0.1}, "layer_spacing_in_the_crystal_Å": 6.24, "shortest_contact_between_layers_Å": 3.55}, "ground_state": {"method": "r²SCAN+rVV10", "program": "dft", "energy_above_hull_meV_per_atom": 85, "magnetic_order": "none"}, "notes_on_the_results": {"notes": ["Where the edges lie is less sure than the gap, since other valleys may come close.", "In HSE06, by the DFT code, at the same positions and without spin–orbit coupling, the layer's gap is 2.85 eV, direct or nearly so. The crystal's gap in HSE06 is 2.62 eV.", "The remaining notes are on the crystal's structure and ground state.", "The crystal lies 85 meV per atom above another structure of this formula, a measured one (COD 1536859) in space group I4_1/acd."]}, "run_times": {"this_property": ["r²SCAN+rVV10 single point, 6 runs (12 atoms): from 11 s to 18 s (both of those: 80 k-points) on 4 vCPUs, summing to 86 s.", "r²SCAN+rVV10 single point, 4 runs (12 atoms, 80 k-points): 6 to 8 s each on 16 vCPUs, summing to 27 s.", "r²SCAN+rVV10 relaxation in a fixed cell, 5 runs (12 atoms, 16 k-points, cell with vacuum): from 6 s to 29 s (both of those: 6 steps) on 16 vCPUs, summing to 58 s.", "r²SCAN+rVV10 single point with band energies, 2 runs (12 atoms, 16 k-points, cell with vacuum): 6 s (bands at 10 k-points) and 13 s (bands at 24 k-points) on 16 vCPUs (AMD EPYC).", "HSE06 single point with band energies (12 atoms, 16 k-points, bands at 1 k-point, cell with vacuum): 14 s on 32 vCPUs (AMD EPYC).", "HSE06 single point with band energies (12 atoms, 36 k-points, bands at 3 k-points): 19 s on 16 vCPUs (AMD EPYC).", "Together these used 46 vCPU-minutes."]}}